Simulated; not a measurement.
{"formula": "Ti2OsPtSb2", "space_group": "I-42d", "property": "spin–orbit splittings at the band edges", "method": {"name": "r²SCAN with spin–orbit coupling", "program": "dft", "known_error": "In our tests on 11 semiconductors with no atom heavier than tellurium, r²SCAN's split-off energies were typically 5% under the measured ones (in Carrier and Wei, arXiv:cond-mat/0403409), while its gaps are usually too narrow, and its spin splittings have had only one test against measurement (Sakano et al., arXiv:1205.3005)."}, "notes": ["The bands, and so the gap, were made self-consistent with spin–orbit coupling, with no atom moved.", "Coordinates of k are in the reciprocal axes of the conventional cell.", "The remaining notes are on the crystal's structure and ground state.", "With spin–orbit coupling a gap in r²SCAN is usually too narrow, so it needn't be nearer the real one than the gap without."], "caution": "The crystal's structure or ground state is in some doubt; see the notes after the results.", "values": {"r²SCAN_gap_without_the_coupling_eV": 1.07, "r²SCAN_gap_with_the_coupling_eV": 0.94, "valence_top_at": "Γ", "conduction_bottom_at": "zone-boundary point k = (0, 0, 1)", "valence_spin_splitting_meV": 0, "conduction_spin_splitting_meV": 0}, "structure": {"cell": {"a": 6.172, "c": 12.315}, "sites": [["Ti", "8d", 0.2431, 0.25, 0.125], ["Os", "4a", 0, 0, 0], ["Pt", "4b", 0, 0, 0.5], ["Sb", "8d", 0.755, 0.25, 0.125]], "relaxed_in": "r²SCAN", "starting_structure": "a calculated one from the Open Quantum Materials Database"}, "ground_state": {"method": "r²SCAN", "program": "dft", "energy_above_hull_meV_per_atom": 0, "magnetic_order": "none"}, "notes_on_the_results": {"notes": ["Without the coupling, the valence edge at Γ has three levels within 4.5 meV. With it, the second pair of levels there lies 2.2 meV lower than the first, and the third 500 meV lower. The closest fit to one threefold level has a split-off energy of 499 meV. That doesn't count as a value, since without the coupling another level lies 458 meV lower, and the coupling here may be strong enough to mingle the two.", "Without the coupling, the conduction edge isn't a threefold level that lies clear of the other bands, so it gets no split-off energy.", "Spins at the valence edge: the band's two branches lie within 1 meV of each other. At Γ the level is fourfold, or nearly, so no one linear coefficient describes it.", "Spins at the conduction edge: the band's two branches lie within 1 meV of each other. At the zone-boundary point k = (0, 0, 1) the level is fourfold, or nearly, so no one linear coefficient describes it.", "The remaining notes are on the crystal's structure and ground state.", "Without spin–orbit coupling, a narrow gap in r²SCAN of a compound of Sb, Te, Hg or Tl can be too wide as well as too narrow."]}, "run_times": {"this_property": ["r²SCAN+SOC single point with band energies (12 atoms, 36 k-points, with a search for the band edges over many further k-points): 36 s on 16 vCPUs (AMD EPYC)."]}}